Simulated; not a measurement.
{"formula": "Al2GeSe", "space_group": "I-42d", "property": "quasiparticle band gap", "method": {"name": "G₀W₀ from r²SCAN, without phonons or spin–orbit coupling, but for the values that name the coupling", "program": "dft", "known_error": "In our tests on 44 semiconductors without heavy atoms, none an oxide, G₀W₀ from r²SCAN missed the measured band gap by 0.15 eV on average, and was more often too wide."}, "notes": ["For the gap with spin–orbit coupling, each band edge is moved as the coupling moves it in r²SCAN.", "The DFT code gives the quasiparticle levels, and our own scripts extrapolate them in plane waves and k-points and interpolate them onto a denser mesh of k-points.", "Coordinates of k are in the reciprocal axes of the conventional cell."], "structure": {"cell": {"a": 5.723, "c": 11.576}, "sites": [["Al", "8d", 0.2317, 0.25, 0.125], ["Ge", "4a", 0, 0, 0], ["Se", "4b", 0, 0, 0.5]], "relaxed_in": "r²SCAN", "starting_structure": "a calculated one from the Alexandria database"}, "values": {"band_gap_eV": 2.11, "gap_type": "indirect", "valence_top_at": "near k = (0.33, 0.33, 0)", "conduction_bottom_at": "zone-boundary point k = (0, 0, 1)", "least_direct_gap_eV": 2.3, "least_direct_gap_at": "Γ", "numerical_error_eV": 0.06, "quasiparticle_weight_at_valence_top": 0.77, "quasiparticle_weight_at_conduction_bottom": 0.79, "gap_between_the_same_states_in_r²SCAN_eV": 1.55, "gap_between_the_same_states_with_bare_exchange_eV": 6.5, "band_gap_with_spin_orbit_eV": 2.1, "least_direct_gap_with_spin_orbit_eV": 2.22}, "ground_state": {"method": "r²SCAN", "program": "dft", "energy_above_hull_meV_per_atom": 13, "band_gap_eV": 1.54, "magnetic_order": "none"}, "notes_on_the_results": {"notes": ["On 72 k-points, with the screening and the empty bands cut off at 100 eV, G₀W₀'s gap is an unconverged 1.91 eV. Extrapolating the mesh, from 32 and 72 points, changes that by +0.02 eV. Extrapolating the basis, by runs with harder PAW files and cutoffs of up to 260 eV on a coarser mesh, and by a remainder that is fitted to higher cutoffs in small cells, changes it by +0.18 eV. The numerical error is about ±0.06 eV, mostly from the basis.", "Spin–orbit coupling changes r²SCAN's gap by under 0.02 eV."]}, "run_times": {"this_property": ["G₀W₀@r²SCAN quasiparticle energies with their ground state, 6 runs (8 atoms): from 10 s (4 k-points, 467 bands, 100 eV screening cutoff) to 1.7 min (4 k-points, 1,857 bands, 260 eV screening cutoff) on 4 vCPUs (AMD EPYC), summing to 4.0 min.", "G₀W₀@r²SCAN quasiparticle energies with their ground state (8 atoms, 72 k-points, 467 bands, 100 eV screening cutoff): 34 s on 16 vCPUs (AMD EPYC).", "r²SCAN single point with band energies, 2 runs (8 atoms, 75 k-points): 8 s (bands at 3 k-points) and 10 s (bands at 15 k-points) on 4 vCPUs (AMD EPYC).", "r²SCAN+SOC single point with band energies (8 atoms, 75 k-points, with a search for the band edges over many further k-points): 14 s on 16 vCPUs (AMD EPYC).", "Together these used 30 vCPU-minutes."]}}